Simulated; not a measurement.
{"formula": "InTiVCl6", "space_group": "C2/c", "property": "altermagnetism and spin splitting", "method": {"name": "r²SCAN+U+rVV10 (U = 1.4 eV on Ti and 1 eV on V)", "program": "dft", "known_error": "Its classing of a given order agreed with a second analysis for all 137 antiferromagnets in our tests, so it is as sure as the calculated order and structure."}, "notes": ["The remaining notes are on the crystal's structure and ground state.", "The crystal's structure is within 0.1 Å of space group P-31c.", "In our tests on five chlorides and bromides, the gap in r²SCAN with a U was up to 1.5 eV too narrow.", "r²SCAN+U+rVV10 can choose the wrong magnetic order, or give one to a crystal that really has none.", "With a U, an order of the d orbitals can distort a crystal far more than it really does."], "structure": {"cell": {"a": 6.389, "b": 11.056, "c": 13.727, "beta": 90.06}, "sites": [["In", "4a", 0, 0, 0], ["Ti", "4e", 0, 0.3349, 0.25], ["V", "4e", 0, 0.6691, 0.25], ["Cl", "8f", 0.1327, 0.4991, 0.3516], ["Cl", "8f", 0.1787, 0.1869, 0.3513], ["Cl", "8f", 0.1879, 0.1823, 0.8532]], "relaxed_in": "r²SCAN+U+rVV10 (U = 1.4 eV on Ti and 1 eV on V)", "starting_structure": "a calculated one from the Alexandria database"}, "values": {"is_altermagnet": false, "largest_spin_moment_within_a_sphere_μB": 2.47}, "ground_state": {"method": "r²SCAN+U+rVV10", "program": "dft", "energy_above_hull_meV_per_atom": 23, "magnetic_order": "antiferromagnetic"}, "notes_on_the_results": {"notes": ["In the calculated order, spins are opposed in 1/3 of the Ti–V pairs at 3.69 Å. The real crystal's pattern can be another.", "It isn't an altermagnet, since a translation takes one spin's atoms to the other's, which makes the two spins' bands the same at every k-point. None of the orders that were searched is one.", "The remaining notes are on the crystal's structure and ground state.", "The crystal's relaxation began in space group P-31c with 18 atoms in the primitive cell, and didn't keep that symmetry."]}}